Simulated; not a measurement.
{"formula": "C14H34N12O12S4", "space_group": "P-1", "property": "orbital make-up of the electronic states", "method": {"name": "r²SCAN+rVV10, with Löwdin's projections of the states", "program": "our DFT code", "known_error": "In our tests on 61 crystals, our DFT code and VASP agreed within 0.05 eV on a centre and 1 point on a share nine times in ten, but another choice of orbitals often changes a share by 10 to 60% of itself, and typically moves a centre by 0.1 eV, or by 0.3 for an early metal's d and 0.7 for a metal's p."}, "notes": ["Our DFT code projects the states on free atoms' orbitals, made orthogonal by Löwdin's method, and our own script averages over energy, so counts and shares are approximate.", "A shell's centre is the mean energy of the middle 80% of its filled states, over all its element's atoms, and its marks are the means around their 10% and 90% points. Its count includes its share of the bonds, so a formally empty shell has one too.", "What a shell has below the lowest energy that is counted, as in the 2s bands of N, O and F, is left out, so its count can be short.", "Energies are from the valence-band top, and states are counted down to −12 eV. A shell may have gaps between its marks, so its centre is a mean and needn't be a level. Weight in a distant band can pull a mark far out, and the centre too.", "The shares of the highest filled and the lowest empty state are means over any states that are degenerate with them. Those within 0.3 eV can differ, since a flatter band nearby can outweigh that state.", "The rest of the states lies in shells that aren't named, such as most elements' outer s, or in no orbital, as between the atoms.", "The remaining notes are on the crystal's structure and ground state.", "In a crystal of molecules, the gap in r²SCAN+rVV10 was typically 35 to 45% narrower than by G₀W₀ in our tests."], "structure": {"cell": {"a": 7.401, "b": 9.694, "c": 9.832, "alpha": 76.35, "beta": 82.81, "gamma": 87.52}, "sites": [["C", "2i", 0.0016, 0.3877, 0.1211], ["C", "2i", 0.0131, 0.2672, 0.2472], ["C", "2i", 0.0487, 0.7039, 0.2215], ["C", "2i", 0.1619, 0.448, 0.0455], ["C", "2i", 0.1643, 0.5591, 0.9262], ["C", "2i", 0.3439, 0.6173, 0.853], ["C", "2i", 0.4908, 0.1052, 0.6228], ["H", "2i", 0.0741, 0.4558, 0.6313], ["H", "2i", 0.105, 0.7385, 0.6737], ["H", "2i", 0.1028, 0.1676, 0.9177], ["H", "2i", 0.1354, 0.2743, 0.2966], ["H", "2i", 0.1601, 0.5419, 0.3559], ["H", "2i", 0.2255, 0.2933, 0.7911], ["H", "2i", 0.2058, 0.8323, 0.0658], ["H", "2i", 0.2182, 0.1152, 0.6059], ["H", "2i", 0.2332, 0.8843, 0.3913], ["H", "2i", 0.2892, 0.4059, 0.0826], ["H", "2i", 0.3265, 0.714, 0.1876], ["H", "2i", 0.3365, 0.729, 0.7993], ["H", "2i", 0.3397, 0.7407, 0.4967], ["H", "2i", 0.3513, 0.2449, 0.4837], ["H", "2i", 0.3532, 0.9637, 0.7827], ["H", "2i", 0.411, 0.0365, 0.2144], ["H", "2i", 0.4436, 0.606, 0.9279], ["O", "2i", 0.0182, 0.9911, 0.3355], ["O", "2i", 0.124, 0.9083, 0.8775], ["O", "2i", 0.2056, 0.0957, 0.1143], ["O", "2i", 0.3115, 0.5548, 0.6129], ["O", "2i", 0.382, 0.4081, 0.3341], ["O", "2i", 0.4533, 0.3766, 0.7873], ["N", "2i", 0.0436, 0.5996, 0.3399], ["N", "2i", 0.1049, 0.2439, 0.8274], ["N", "2i", 0.2067, 0.7595, 0.1583], ["N", "2i", 0.347, 0.84, 0.433], ["N", "2i", 0.3412, 0.1602, 0.5677], ["N", "2i", 0.4791, 0.9925, 0.7318], ["S", "2i", 0.0305, 0.0976, 0.2017], ["S", "2i", 0.4395, 0.5278, 0.7191]], "relaxed_in": "r²SCAN+rVV10", "starting_structure": "a measured one from the Crystallography Open Database"}, "values": {"filled_shells": {"C 2p": {"electrons_per_atom": 2.6, "centre_eV": -5.04, "lower_mark_eV": -9.0, "upper_mark_eV": -1.2}, "H 1s": {"electrons_per_atom": 0.5, "centre_eV": -6.88, "lower_mark_eV": -10.0, "upper_mark_eV": -3.8}, "O 2p": {"electrons_per_atom": 4.9, "centre_eV": -3.05, "lower_mark_eV": -6.9, "upper_mark_eV": -1.0}, "N 2p": {"electrons_per_atom": 4.2, "centre_eV": -5.11, "lower_mark_eV": -9.5, "upper_mark_eV": -0.6}, "S 3p": {"electrons_per_atom": 1.4, "centre_eV": -6.39, "lower_mark_eV": -8.5, "upper_mark_eV": -4.2}}, "shares_within_0.3_eV_of_the_valence_band_top_percent": {"C 2p": 56, "N 2p": 28, "O 2p": 10, "H 1s": 2, "S 3p": 1, "the rest": 3}, "shares_within_0.3_eV_of_the_conduction_band_bottom_percent": {"C 2p": 78, "H 1s": 5, "O 2p": 4, "S 3p": 4, "the rest": 9}, "shares_of_the_highest_filled_state_percent": {"C 2p": 61, "O 2p": 16, "N 2p": 14, "H 1s": 3, "S 3p": 2, "the rest": 4}, "shares_of_the_lowest_empty_state_percent": {"C 2p": 74, "H 1s": 6, "O 2p": 5, "S 3p": 5, "the rest": 9}}, "ground_state": {"method": "r²SCAN+rVV10", "program": "our DFT code", "energy_above_hull_meV_per_atom": 86, "magnetic_order": "none"}, "run_times": {"this_property": ["Our DFT code, r²SCAN+rVV10 single point with density of states (76 atoms, 36 k-points, 288-point k-mesh for the density of states): 2.8 min on 16 vCPUs (AMD EPYC)."]}}